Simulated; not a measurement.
{"material": "amorphous SiO₂/largely crystalline HfO₂ with an oxide layer of 75% Sr and 25% Tc", "family": "dipole layers between amorphous silica and largely crystalline hafnia", "design": {"dopant": "Tc", "codopant": "Sr", "share": 75}, "added_cations_1e14_per_cm2": {"Sr": 5.44, "Tc": 1.81}, "method": "Learned potentials made this structure. NEP89 quenched the two films, and PET-MAD relaxed them, and then, with every mass set to 25 u, melted the middle of the stack at 5000 K, held it at 3200 K for 4.5 ps, cooled it to 1400 K in 9 ps and then to 100 K, and relaxed it. r²SCAN at 500 eV (PAW, Γ point, dipole correction) then relaxed it for up to 12 steps, towards 0.12 eV/Å. Atoms tagged 0 stayed where the potentials put them, and those tagged 2 moved as one body. The undoped stacks' and crystalline oxides' values were calculated beforehand in the DFT code, with the same PAW files. A threshold shift is the vacuum step of a blank, which is the same stack with a layer of HfO₂, less this stack's. In trials with Tc alone, no chain of bonds joined the silica to the hafnia in 8 of 11 cells. The shift of such a cell is that of two separate faces with the oxide between them, and not of a bonded gate stack.", "check_against_measurements": "This method missed its check: for six elements, differences between mean shifts were 0.32 V off, where 0.25 was allowed and predicting no change gives 0.44. That supports a large change's direction, and not its size. The other quantities are unchecked. Measured with Sr alone, in other stacks: the most negative of five caps of unknown dose (Kirsch et al., Applied Physics Letters, 2008), whose shifts were 0.25 to 0.6 V in size (Sivasubramani et al., VLSI Symposium 2007). No measured shift was compared for Tc.", "limits": "There is no silicon channel, gate metal or fixed charge, and the layer was put at the interface by hand. The potentials have no explicit long-range electrostatics. PET-MAD's energies favour large dipoles more than r²SCAN's do, so it probably exaggerates differences between layers. The slab's free faces can set its gap. The melt's height is fixed by an assumed volume for each oxide, which the added thickness mostly repeats.", "note": "This is one small glass. Its step scatters from glass to glass by 0.6 to 1.2 V, depending on the layer, so only the mean of many is a prediction. A state's shares are as the DFT code divides it among the atoms, and another division would give other shares.", "zero_of_the_shifts": "The blank only adds HfO₂ to HfO₂, which should shift nothing, yet its vacuum step lies 0.26 ± 0.05 V from that of the stack with no layer, for an unknown cause. So the zero of these shifts is unsure by about that much, and those from the blank were mostly more negative than the measured ones.", "threshold_shift_of_all_cells_V": {"mean": -0.883, "standard_error": 0.09, "cells": 110, "mean_from_the_stack_with_no_layer": -0.602}, "r2SCAN": {"vacuum_step_hafnia_less_silica_eV": -0.098, "slab_gap_eV": 1.808, "highest_filled_state_shares": {"Si": 0.01, "O": 0.93, "Hf": 0.04, "Tc": 0.0, "Sr": 0.02}, "lowest_empty_state_shares": {"Si": 0.0, "O": 0.49, "Hf": 0.01, "Tc": 0.49, "Sr": 0.01}, "threshold_shift_V": -1.274, "largest_force_left_eV_per_angstrom": 0.077, "dopants": {"Sr": {"effective_coordination_number": 5.12, "oxygen_bond_angstrom": 2.501, "share_of_its_oxygens_on_Si": 0.33, "share_of_its_oxygens_on_Hf": 0.5}, "Tc": {"effective_coordination_number": 3.99, "oxygen_bond_angstrom": 1.712, "share_of_its_oxygens_on_Si": 0.0, "share_of_its_oxygens_on_Hf": 0.12}}, "Si_O_Si_bridges": 44, "oxygens_on_one_Si": 8, "O_O_bonds": 0}, "structure_from_the_learned_potentials": {"cell_angstrom": [10.5, 10.5, 30.0], "elements": "Si Si Si O Si O Si O O O O Si Si Si Si O O Si O Si Si O O Si O Si O O Si O O Si O Si O Si Si O Si Si Si O O O O O O O O Si O O O O Si O O O O O O O O O O O O O O O O O O Hf Hf O O O O O O O O O Hf O O O O O O O O Hf O O O Hf O Hf O O Hf O Hf Hf Hf O O O Hf O O Hf Hf O O Hf O O Hf Hf O O O Hf Hf O O Hf Hf O Hf O O O O Hf Hf O O Hf O O Tc O O O Sr O O O O Sr O O O O O Sr Tc Sr Sr O Sr", "tags": "101111000111011101011101101001101000010001110000010101001001000001010111211112112111222122212111221211221122222222112222112121111211212112121221111111111111111111111", "positions_angstrom": [[2.638, 6.686, 11.625], [4.583, 10.281, 6.246], [5.585, 6.194, 11.257], [7.52, 10.056, 11.597], [8.385, 0.082, 17.588], [8.217, 3.776, 10.23], [7.96, 3.932, 8.632], [3.571, 0.845, 5.488], [2.392, 4.998, 7.75], [1.954, 2.389, 12.025], [5.8, 6.907, 9.808], [8.256, 6.462, 13.111], [2.43, 1.911, 6.005], [3.181, 1.308, 11.676], [4.468, 3.366, 10.387], [3.047, 0.841, 10.069], [4.439, 0.126, 7.849], [1.783, 3.874, 11.389], [9.932, 1.533, 7.504], [9.262, 4.721, 11.016], [8.844, 0.424, 11.516], [4.256, 6.881, 12.0], [4.771, 2.489, 9.026], [0.05, 8.445, 11.919], [5.405, 4.602, 10.931], [3.667, 1.329, 8.65], [2.83, 6.695, 10.003], [2.744, 3.464, 5.577], [8.448, 7.494, 6.803], [7.231, 9.946, 18.612], [1.596, 7.816, 12.205], [3.612, 7.319, 6.533], [2.172, 5.237, 12.237], [7.721, 10.218, 6.064], [0.664, 5.128, 5.884], [2.115, 6.365, 8.581], [6.062, 6.389, 8.271], [8.866, 1.672, 12.537], [2.249, 4.91, 6.125], [8.604, 1.15, 8.358], [9.87, 1.815, 5.9], [2.928, 3.89, 10.215], [10.438, 8.342, 10.314], [8.975, 6.155, 10.275], [9.361, 3.34, 5.563], [0.924, 1.578, 5.436], [7.606, 2.42, 8.173], [9.434, 7.773, 8.081], [8.337, 8.736, 5.762], [9.942, 7.124, 9.421], [4.711, 6.505, 7.411], [4.54, 2.309, 11.622], [7.852, 10.403, 7.677], [2.029, 5.147, 20.782], [9.651, 4.77, 6.306], [9.295, 4.494, 7.879], [0.61, 6.133, 9.012], [6.132, 10.405, 5.719], [3.072, 6.178, 5.477], [8.752, 4.95, 12.54], [4.128, 8.732, 5.947], [7.008, 7.414, 7.496], [8.808, 6.131, 5.972], [6.715, 4.896, 8.261], [2.352, 7.602, 7.542], [10.204, 10.008, 12.194], [8.712, 0.802, 5.321], [8.022, 6.435, 14.651], [2.51, 1.845, 7.632], [9.066, 0.854, 9.9], [6.812, 6.6, 12.225], [0.251, 4.109, 10.938], [8.652, 1.639, 24.606], [0.594, 8.6, 19.156], [8.356, 10.405, 20.569], [7.218, 5.108, 20.837], [4.503, 10.016, 18.908], [8.622, 3.39, 22.651], [8.635, 3.101, 15.237], [10.333, 5.058, 17.306], [0.968, 8.625, 24.679], [9.759, 8.742, 20.953], [7.312, 4.017, 18.415], [2.075, 8.532, 20.64], [4.777, 5.127, 23.136], [8.656, 8.631, 24.615], [8.619, 10.378, 22.659], [9.798, 6.939, 19.161], [5.896, 3.38, 22.839], [3.406, 1.632, 24.618], [8.625, 6.889, 22.65], [1.808, 6.733, 18.867], [0.652, 6.884, 22.85], [0.481, 5.137, 19.324], [1.741, 3.166, 19.296], [9.758, 5.169, 21.004], [3.408, 8.622, 24.606], [7.366, 6.88, 24.232], [9.838, 1.52, 20.954], [10.032, 5.135, 23.137], [7.245, 1.642, 20.487], [3.509, 8.614, 15.802], [7.361, 3.385, 24.232], [3.373, 6.861, 22.658], [8.407, 6.93, 20.58], [3.308, 10.218, 20.478], [10.032, 8.63, 23.148], [3.367, 10.384, 22.661], [3.368, 3.372, 22.652], [3.406, 5.118, 24.612], [10.033, 1.633, 23.144], [0.966, 1.633, 24.674], [0.963, 5.133, 24.67], [7.364, 10.382, 24.24], [3.153, 6.822, 20.492], [4.579, 8.558, 21.015], [0.644, 3.383, 22.853], [2.117, 10.378, 24.249], [6.217, 8.628, 24.663], [0.646, 10.38, 22.866], [8.273, 3.361, 20.565], [5.906, 5.218, 19.302], [6.211, 5.131, 24.661], [1.673, 0.123, 19.348], [8.653, 5.139, 24.602], [9.007, 3.426, 17.106], [3.329, 3.526, 20.486], [4.581, 6.843, 18.995], [4.069, 1.622, 20.881], [2.116, 6.875, 24.242], [0.432, 1.671, 19.031], [7.149, 6.895, 18.918], [4.776, 1.632, 23.141], [0.501, 8.446, 17.232], [6.214, 1.638, 24.665], [4.56, 3.756, 18.941], [7.207, 8.674, 20.81], [4.784, 8.626, 23.139], [5.822, 8.517, 19.286], [5.892, 10.382, 22.855], [7.949, 1.62, 17.518], [2.116, 3.379, 24.24], [5.898, 6.877, 22.841], [4.584, 5.181, 21.029], [3.285, 2.94, 15.521], [6.004, 8.203, 16.96], [0.025, 2.002, 17.126], [9.697, 3.379, 19.192], [1.905, 6.748, 16.487], [3.529, 2.071, 16.958], [9.455, 7.499, 12.665], [1.94, 2.255, 14.722], [3.465, 0.079, 12.585], [5.67, 1.664, 18.395], [2.963, 4.591, 15.891], [5.782, 8.722, 14.208], [8.662, 9.852, 16.221], [4.725, 2.879, 14.573], [5.341, 0.265, 16.025], [8.717, 7.371, 16.764], [5.153, 9.1, 15.746], [7.174, 3.066, 13.436], [10.052, 1.118, 14.728], [9.591, 10.396, 18.793], [5.392, 9.362, 11.858]]}, "structure_after_r2SCAN": {"cell_angstrom": [10.5, 10.5, 30.0], "elements": "Si Si Si O Si O Si O O O O Si Si Si Si O O Si O Si Si O O Si O Si O O Si O O Si O Si O Si Si O Si Si Si O O O O O O O O Si O O O O Si O O O O O O O O O O O O O O O O O O Hf Hf O O O O O O O O O Hf O O O O O O O O Hf O O O Hf O Hf O O Hf O Hf Hf Hf O O O Hf O O Hf Hf O O Hf O O Hf Hf O O O Hf Hf O O Hf Hf O Hf O O O O Hf Hf O O Hf O O Tc O O O Sr O O O O Sr O O O O O Sr Tc Sr Sr O Sr", "tags": "101111000111011101011101101001101000010001110000010101001001000001010111211112112111222122212111221211221122222222112222112121111211212112121221111111111111111111111", "positions_angstrom": [[2.637, 6.667, 11.624], [4.583, 10.281, 6.246], [5.579, 6.174, 11.25], [7.571, 9.828, 11.424], [8.357, 0.118, 17.403], [8.202, 3.779, 10.227], [7.96, 3.932, 8.632], [3.571, 0.845, 5.488], [2.392, 4.998, 7.75], [1.916, 2.361, 11.961], [5.776, 6.898, 9.8], [8.249, 6.449, 13.093], [2.43, 1.911, 6.005], [3.154, 1.287, 11.661], [4.446, 3.359, 10.382], [3.049, 0.814, 10.051], [4.439, 0.126, 7.849], [1.762, 3.855, 11.35], [9.932, 1.533, 7.504], [9.252, 4.724, 11.005], [8.802, 0.326, 11.466], [4.252, 6.852, 11.997], [4.771, 2.489, 9.026], [0.055, 8.428, 11.923], [5.389, 4.587, 10.916], [3.667, 1.329, 8.65], [2.827, 6.691, 10.001], [2.744, 3.464, 5.577], [8.448, 7.494, 6.803], [7.201, 9.973, 18.408], [1.6, 7.794, 12.209], [3.612, 7.319, 6.533], [2.161, 5.211, 12.208], [7.721, 10.218, 6.064], [0.664, 5.128, 5.884], [2.115, 6.365, 8.581], [6.062, 6.389, 8.271], [8.679, 1.552, 12.496], [2.249, 4.91, 6.125], [8.604, 1.15, 8.358], [9.87, 1.815, 5.9], [2.911, 3.881, 10.182], [10.464, 8.32, 10.318], [8.97, 6.154, 10.255], [9.361, 3.34, 5.563], [0.924, 1.578, 5.436], [7.606, 2.42, 8.173], [9.434, 7.773, 8.081], [8.337, 8.736, 5.762], [9.946, 7.122, 9.418], [4.711, 6.505, 7.411], [4.5, 2.298, 11.609], [7.852, 10.403, 7.677], [2.022, 5.168, 20.586], [9.651, 4.77, 6.306], [9.295, 4.494, 7.879], [0.608, 6.129, 8.996], [6.132, 10.405, 5.719], [3.072, 6.178, 5.477], [8.766, 4.948, 12.528], [4.128, 8.732, 5.947], [7.008, 7.414, 7.496], [8.808, 6.131, 5.972], [6.715, 4.896, 8.261], [2.352, 7.602, 7.542], [10.198, 9.993, 12.173], [8.712, 0.802, 5.321], [7.946, 6.408, 14.616], [2.51, 1.845, 7.632], [9.063, 0.847, 9.884], [6.826, 6.568, 12.178], [0.234, 4.104, 10.903], [8.636, 1.663, 24.414], [0.597, 8.617, 18.994], [8.34, 10.429, 20.388], [7.203, 5.138, 20.651], [4.469, 10.03, 18.706], [8.606, 3.414, 22.459], [8.687, 3.143, 15.065], [10.356, 5.087, 17.126], [0.951, 8.649, 24.487], [9.751, 8.775, 20.754], [7.33, 4.063, 18.227], [2.07, 8.548, 20.471], [4.76, 5.151, 22.943], [8.639, 8.655, 24.423], [8.603, 10.402, 22.467], [9.79, 6.953, 18.988], [5.88, 3.404, 22.647], [3.39, 1.656, 24.425], [8.609, 6.913, 22.458], [1.8, 6.767, 18.689], [0.636, 6.908, 22.658], [0.482, 5.148, 19.159], [1.74, 3.164, 19.129], [9.743, 5.185, 20.817], [3.391, 8.646, 24.414], [7.35, 6.904, 24.04], [9.829, 1.542, 20.766], [10.016, 5.159, 22.945], [7.245, 1.671, 20.285], [3.446, 8.627, 15.551], [7.344, 3.409, 24.04], [3.357, 6.885, 22.465], [8.39, 6.957, 20.394], [3.293, 10.241, 20.29], [10.016, 8.654, 22.956], [3.35, 10.408, 22.469], [3.351, 3.396, 22.46], [3.389, 5.142, 24.42], [10.016, 1.657, 22.952], [0.949, 1.657, 24.482], [0.946, 5.157, 24.477], [7.347, 10.406, 24.048], [3.152, 6.844, 20.306], [4.57, 8.586, 20.817], [0.628, 3.407, 22.661], [2.101, 10.402, 24.057], [6.2, 8.652, 24.471], [0.629, 10.404, 22.674], [8.268, 3.394, 20.381], [5.902, 5.246, 19.111], [6.195, 5.155, 24.469], [1.649, 0.131, 19.177], [8.636, 5.163, 24.41], [9.019, 3.467, 16.937], [3.332, 3.542, 20.291], [4.576, 6.866, 18.806], [4.064, 1.641, 20.677], [2.099, 6.899, 24.05], [0.421, 1.683, 18.857], [7.14, 6.932, 18.725], [4.759, 1.656, 22.949], [0.479, 8.485, 17.065], [6.197, 1.662, 24.472], [4.565, 3.779, 18.747], [7.194, 8.704, 20.616], [4.767, 8.65, 22.947], [5.795, 8.545, 19.097], [5.875, 10.406, 22.663], [7.931, 1.657, 17.31], [2.1, 3.403, 24.048], [5.882, 6.901, 22.649], [4.576, 5.205, 20.83], [3.264, 2.936, 15.432], [5.926, 8.228, 16.759], [0.024, 2.025, 16.953], [9.703, 3.404, 19.013], [1.828, 6.746, 16.317], [3.478, 2.064, 16.87], [9.474, 7.475, 12.679], [1.945, 2.247, 14.6], [3.448, 0.05, 12.553], [5.664, 1.673, 18.237], [2.945, 4.592, 15.776], [5.769, 8.742, 14.016], [8.632, 9.885, 16.034], [4.722, 2.885, 14.503], [5.269, 0.28, 15.831], [8.694, 7.413, 16.665], [5.088, 9.119, 15.537], [7.119, 3.077, 13.415], [10.031, 1.085, 14.639], [9.557, 10.435, 18.602], [5.374, 9.357, 11.697]]}, "run_times": ["melt and quench of 2 cells with the learned potential PET-MAD, 64 runs (165 atoms): 2,570 to 5,866 s each on 4 vCPUs (AMD EPYC, Intel Xeon).", "r²SCAN relaxation, 127 runs (165 atoms): 171 to 1,228 s each on 16 vCPUs (AMD EPYC, Intel Xeon).", "HSE06 single point, 4 runs (165 atoms): 699 to 2,235 s each on 16 vCPUs (AMD EPYC, Intel Xeon)."]}